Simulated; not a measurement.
{"formula": "FePd4Cu5", "space_group": "P4/mmm", "property": "electric field gradients and quadrupole couplings", "method": {"name": "r²SCAN", "program": "our DFT code", "known_error": "In our tests on 74 crystals, none a known magnet or with a U, 83 quadrupole couplings lay typically 10% from the measured ones, but small ones can be far off, and in four salts with nearly degenerate d orbitals Fe's Mössbauer splittings were mostly 1.6 to 3 times too large."}, "notes": ["The gradients are for atoms at rest. Vzz is the tensor's principal value of largest size. A coupling is the size of eQVzz/h, for the isotope's tabulated quadrupole moment Q (Stone, IAEA, INDC(NDS)-0833, 2021). A site's number counts its element's sites in the structure's order.", "The gradients are those of the magnetic state, whose order, uneven filling of the orbitals or slight distortion can give a site a gradient or an asymmetry that the structure's symmetry forbids. Where it makes a site's atoms differ, the largest is given. An NQR line leaves out the hyperfine field of that order, which would split it.", "The remaining notes are on the crystal's structure and ground state.", "r²SCAN puts the magnetic metals Cr, Fe and Co too low in energy beside many of their compounds, so one that has been made can seem unstable, most of all where that element is among its competing phases.", "r²SCAN can give a metal moments that are too large, or that the real one lacks, and can choose the wrong order."], "caution": "Some of these results are doubtful; see the notes after them.", "values": {"sites": {"Fe": {"Vzz_1e21_V_per_m2": 3.51, "asymmetry": 0.0}, "Pd1": {"Vzz_1e21_V_per_m2": 2.29, "asymmetry": 0.0, "isotope": "105Pd", "quadrupole_coupling_size_MHz": 36.6, "highest_NQR_line_MHz": 11.0}, "Pd2": {"Vzz_1e21_V_per_m2": 0.38, "asymmetry": 0.0, "isotope": "105Pd", "quadrupole_coupling_size_MHz": 6.13, "highest_NQR_line_MHz": 1.84}, "Cu1": {"Vzz_1e21_V_per_m2": 0.0}, "Cu2": {"Vzz_1e21_V_per_m2": -0.3, "asymmetry": 0.0, "Vzz_axis": "along c (towards a neighbouring Cu)", "isotope": "63Cu", "quadrupole_coupling_size_MHz": 1.6, "highest_NQR_line_MHz": 0.802}, "Cu3": {"Vzz_1e21_V_per_m2": 0.13, "asymmetry": 0.0, "Vzz_axis": "along c", "isotope": "63Cu", "quadrupole_coupling_size_MHz": 0.69, "highest_NQR_line_MHz": 0.345}}}, "structure": {"cell": {"a": 3.006, "c": 14.351}, "sites": [["Fe", "1a", 0, 0, 0], ["Pd", "2g", 0, 0, 0.1914], ["Pd", "2g", 0, 0, 0.3972], ["Cu", "1d", 0.5, 0.5, 0.5], ["Cu", "2h", 0.5, 0.5, 0.0914], ["Cu", "2h", 0.5, 0.5, 0.2956]], "relaxed_in": "r²SCAN", "starting_structure": "a calculated one from the Alexandria database"}, "ground_state": {"method": "r²SCAN", "program": "our DFT code", "energy_above_hull_meV_per_atom": 71, "magnetic_order": "ferromagnetic", "kind_of_order_is_decided_in_this_method": false}, "notes_on_the_results": {"notes": ["By Löwdin's projections, Cu2's d orbitals hold 9.74 electrons, and dxy + dx²−y² − (dxz + dyz)/2 − dz² is +0.01, with z along the axis of Vzz; Cu3's d orbitals hold 9.77 electrons, and dxy + dx²−y² − (dxz + dyz)/2 − dz² is 0.00, with z along the axis of Vzz. These counts move charge from anions to cations, so they compare only between sites with like neighbours, and to about 0.03 electron. A positive imbalance makes Vzz more positive, but uneven p orbitals, which aren't counted, often outweigh it.", "At Cu1, Vzz is under 0.005 in size, and is counted as zero.", "The gradient at Pd1 and Pd2 is what is left of large parts that cancel. In our repeats of gradients over 0.3 × 10²¹ V/m² that passed our other checks, our DFT code's and VASP's sizes differed by over a quarter at 3 of 36 sites of Pd and 12 of 55 of Pt.", "At Fe, Pd1 and Pd2, a coarser mesh of k-points may change the gradient by up to a quarter, or by 0.04 × 10²¹ V/m² where it is small.", "The remaining notes are on the crystal's structure and ground state.", "The magnetic order is undecided, since the lowest states are too close to rank with confidence."]}, "run_times": {"this_property": ["Our DFT code, r²SCAN single point with electric field gradients, 2 runs (10 atoms, spin-polarised): 97 s (1,350 k-points) and 3.0 min (2,888 k-points) on 16 vCPUs (Intel Xeon).", "Our DFT code, r²SCAN single point (10 atoms, 676 k-points, spin-polarised): 3.0 min on 4 vCPUs (Intel Xeon).", "Together these used 86 vCPU-minutes."]}}